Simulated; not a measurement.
{"formula": "FrAl(NH2)4", "space_group": "P4/n", "property": "refractive index and optical absorption", "method": {"name": "r²SCAN+rVV10 by independent particles, moved to HSE06's gap, without excitons, local fields, phonons or spin–orbit coupling", "program": "dft", "known_error": "In our tests on 54 crystals with direct gaps over 1.2 eV, it missed the refractive index measured below the gap by 3% on average, while Abbe numbers were about a quarter too high, and absorption near the edge was often only half the measured."}, "notes": ["The remaining notes are on the crystal's structure and ground state.", "Nearly all the compounds of Fr from which the hull is built are copies of like elements' compounds, so a missing competing phase is likelier than usual.", "The gap in r²SCAN+rVV10 is typically 20 to 30% too narrow, by our tests."], "structure": {"origin_choice": 2, "cell": {"a": 7.482, "c": 5.271}, "sites": [["Fr", "2c", 0.25, 0.25, 0.2532], ["Al", "2a", 0.25, 0.75, 0], ["N", "8g", 0.0758, 0.6768, 0.2257], ["H", "8g", 0.0321, 0.4039, 0.795], ["H", "8g", 0.0728, 0.7328, 0.4007]], "relaxed_in": "r²SCAN+rVV10", "starting_structure": "a guess, made by putting other elements into another crystal's structure, with its cell estimated from like compounds, by learned potentials and a fit to DFT's volumes"}, "values": {"refractive_index_at_long_wavelengths": 1.68, "electronic_permittivity": 2.83, "refractive_index_at_589_nm": 1.71, "refractive_index_at_589_nm_by_polarisation": {"across c": 1.72, "along c": 1.69}, "birefringence_at_long_wavelengths": 0.025, "birefringence_at_589_nm": 0.03, "abbe_number": 43, "onset_of_direct_absorption_at_1_per_μm_eV": 5.09, "onset_above_band_gap_eV": 0.47, "onset_of_direct_absorption_at_10_per_μm_eV": 6.15, "direct_absorption_at_589_nm_per_μm": 0, "efficiency_of_an_ideal_solar_cell_0.5_μm_thick_by_direct_absorption_percent": 0.0}, "ground_state": {"method": "r²SCAN+rVV10", "program": "dft", "energy_above_hull_meV_per_atom": 0, "magnetic_order": "none"}, "notes_on_the_results": {"notes": ["Every transition is moved up by 0.93 eV, which makes the least direct gap 4.69 eV, as in HSE06. The band gap in HSE06 is 4.62 eV, and without phonons nothing is absorbed between the two.", "The transition across r²SCAN+rVV10's least direct gap, at Γ, is forbidden or nearly so: its Kane energy 2|p|²/m is under 0.01 eV. The first transition at that point whose mean Kane energy is 1 eV or more lies 0.39 eV higher.", "Direct absorption that is under 1 per μm, but can still matter in a thick piece, begins at the least direct gap of 4.69 eV.", "Some polarisation reaches 1 per μm at 5.07 eV, and at 5.38 eV all of them do, a spread of 0.31 eV. By axis, it is first reached at 5.07 eV across c and 5.38 eV along c.", "Up to 12 eV, the mean ε₂, smoothed by 0.1 eV, has peaks of 2.9 at 7.4 eV and 2.6 at 10.4 eV.", "The onsets share the error of HSE06's gap. In our tests on crystals other than halides to which it gave 4 to 6 eV, HSE06 missed 14 measured band gaps by 0.4 eV on average, nearly always too narrow, and 28 edges of absorption by as much, either way."]}, "run_times": {"this_property": ["HSE06 single point with band energies (28 atoms, 16 k-points, bands at 2 k-points): 17 s on 16 vCPUs (Intel Xeon).", "r²SCAN+rVV10 single point with independent-particle optics, 2 runs (28 atoms, 54 k-points): 43 s (1 k-point for the optics, 44 empty bands) and 6.7 min (71 empty bands, k·p interpolation between the k-points) on 4 vCPUs (Intel Xeon).", "Together these used 34 vCPU-minutes."]}}